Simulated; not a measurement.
{"formula": "RbLi2CuSe2", "space_group": "I4/mmm", "property": "orbital make-up of the electronic states", "method": {"name": "r²SCAN+rVV10, with Löwdin's projections of the states", "program": "our DFT code", "known_error": "In our tests on 61 crystals, our DFT code and VASP agreed within 0.05 eV on a centre and 1 point on a share nine times in ten, but another choice of orbitals often changes a share by 10 to 60% of itself, and typically moves a centre by 0.1 eV, or by 0.3 for an early metal's d and 0.7 for a metal's p."}, "notes": ["Our DFT code projects the states on free atoms' orbitals, made orthogonal by Löwdin's method, and our own script averages over energy, so counts and shares are approximate.", "A shell's centre is the mean energy of the middle 80% of its filled states, over all its element's atoms, and its marks are the means around their 10% and 90% points. Its count includes its share of the bonds, so a formally empty shell has one too.", "Energies are from the valence-band top, and states are counted down to −12 eV, or −17 for Rb 4p and Se 4p. A shell may have gaps between its marks, so its centre is a mean and needn't be a level. Weight in a distant band can pull a mark far out, and the centre too.", "The shares of the highest filled and the lowest empty state are means over any states that are degenerate with them. Those within 0.3 eV can differ, since a flatter band nearby can outweigh that state.", "These states are calculated without spin–orbit coupling, which would split Rb 4p and Se 4p.", "The remaining notes are on the crystal's structure and ground state.", "r²SCAN+rVV10 puts Cu's and Ag's filled d levels too high, so such a compound's gap is typically 0.6 to 1.1 eV too narrow, and can close."], "caution": "Some of these results are doubtful; see the notes after them.", "values": {"filled_shells": {"Rb 4p": {"electrons_per_atom": 6.0, "centre_eV": -11.27, "lower_mark_eV": -11.3, "upper_mark_eV": -11.2}, "Cu 3d": {"electrons_per_atom": 9.8, "centre_eV": -1.77, "lower_mark_eV": -3.0, "upper_mark_eV": -0.8}, "Se 4p": {"electrons_per_atom": 5.2, "centre_eV": -2.01, "lower_mark_eV": -3.6, "upper_mark_eV": -0.6}}, "shares_within_0.3_eV_of_the_valence_band_top_percent": {"Se 4p": 69, "Cu 3d": 29, "the rest": 2}, "shares_within_0.3_eV_of_the_conduction_band_bottom_percent": {"Se 4p": 9, "Cu 3d": 3, "the rest": 88}, "shares_of_the_highest_filled_state_percent": {"Se 4p": 73, "Cu 3d": 26, "the rest": 1}, "shares_of_the_lowest_empty_state_percent": {"Cu 3d": 10, "Se 4p": 7, "the rest": 83}}, "structure": {"cell": {"a": 4.604, "c": 13.695}, "sites": [["Rb", "2a", 0, 0, 0], ["Li", "4d", 0, 0.5, 0.25], ["Cu", "2b", 0, 0, 0.5], ["Se", "4e", 0, 0, 0.3383]], "relaxed_in": "r²SCAN+rVV10", "starting_structure": "a calculated one, made by putting other elements into a structure from the Materials Project or the Crystallography Open Database and relaxing it with the learned potential PET-OMat"}, "ground_state": {"method": "r²SCAN+rVV10", "program": "our DFT code", "energy_above_hull_meV_per_atom": 62, "magnetic_order": "none"}, "notes_on_the_results": {"notes": ["The highest energy at which Rb 4p holds most of the states is −11.14 eV, and the next band begins 6.85 eV above that.", "The rest of the states lies in shells that aren't named, such as most elements' outer s, or in no orbital, as between the atoms. At the conduction-band bottom it is so large that the named shells are a poor description. Most metals' empty p shells aren't projected on, so their neighbours' counts and shares take in part of that weight.", "The remaining notes are on the crystal's structure and ground state.", "The crystal's relaxation began in space group I4mm with 6 atoms in the primitive cell, and ended within 0.03 Å of the higher symmetry of space group I4/mmm."]}, "run_times": {"this_property": ["Our DFT code, r²SCAN+rVV10 single point with density of states (6 atoms, 6×6×6 k-mesh, 13×13×13 k-mesh for the density of states): 19 s on 16 vCPUs (Intel Xeon)."]}}